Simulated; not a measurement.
{"formula": "PtAu2Ga6", "space_group": "Immm", "property": "relaxed structure and formation energy", "method": {"name": "r²SCAN", "program": "our DFT code", "known_error": "On alloys and other crystals with few anions or none in our tests, it missed measured formation enthalpies by 0.05 eV per atom and volumes by 1.5% on average. Its competing phases and elements may have used one too. Put on one zero, their energies agreed within 0.13 meV per atom in nine of ten, but about one magnetic run in fifty ended in another state."}, "notes": ["A learned potential took the relaxation's first steps, and DFT finished it. No distortion of lower symmetry was looked for, except any that an order of spins or orbitals brings, so the crystal may be unstable against one.", "The values with spin–orbit coupling rest on a further run, with no atom moved. All the others leave it out. In our tests on six compounds, our DFT code and VASP differed by 0.01 eV per atom on average in the coupling's effect on the formation energy.", "The hull is built from a list of measured and predicted phases of these elements, in the same method. Most of those were relaxed by a learned potential and then loosely by DFT, which in a few left the potential's cell as it was.", "In our tests the cohesive energies of 22 transition metals missed by 0.4 eV per atom on average, and a compound carries its elements' errors in proportion.", "The states at the Fermi level are averaged over about 0.1 eV.", "A label such as Ga1 counts that element's sites, in the structure's order.", "The formation energy is relative to fcc Pt, fcc Au and α-Ga.", "Our list of phases has no other structure of this formula, so none was compared."], "values": {"formation_energy_eV_per_atom": -0.37, "energy_above_hull_meV_per_atom": 0, "cohesive_energy_eV_per_atom": 3.65, "band_gap_eV": 0.0, "states_at_fermi_level_per_eV_per_atom": 0.38, "unenhanced_sommerfeld_coefficient_mJ_per_K2_per_mol_of_atoms": 0.89, "density_g_per_cm3": 10.12, "volume_Å3_per_atom": 18.37, "magnetic_order": "none", "formation_energy_with_spin_orbit_eV_per_atom": -0.386, "band_gap_with_spin_orbit_eV": 0.0, "states_at_fermi_level_with_spin_orbit_per_eV_per_atom": 0.38, "dimensions_of_bonding": 3, "is_polar": false, "nearest_neighbours_Å": {"Pt–Ga": 2.56, "Au–Ga": 2.63}, "neighbours": {"Pt": "8 Ga (4 at 2.56 and 4 at 2.58 Å) [cube]", "Au": "8 Ga (4 at 2.63, 2 at 2.64 and 2 at 2.65 Å) [cube]", "Ga1": "2 Pt at 2.58 Å, 2 Au at 2.65 Å and 6 Ga (1 at 2.90, 4 at 2.98 and 1 at 3.15 Å)", "Ga2": "1 Pt at 2.56 Å, 3 Au (2 at 2.63 and 1 at 2.64 Å) and 6 Ga (1 at 2.97, 2 at 2.98 and 3 at 3.09 Å)"}, "lowest_mixture_of_other_formulas": [{"formula": "PtAuGa4", "space_group": "P4/mmm", "share_of_atoms": 0.667, "formation_energy_eV_per_atom": -0.436, "structure_is_from": "Alexandria"}, {"formula": "AuGa2", "space_group": "Fm-3m", "share_of_atoms": 0.333, "formation_energy_eV_per_atom": -0.225, "structure_is_from": "the Materials Project"}], "energy_above_that_mixture_meV_per_atom": -4}, "structure": {"cell": {"a": 4.266, "b": 6.052, "c": 12.805}, "sites": [["Pt", "2a", 0, 0, 0], ["Au", "4i", 0, 0, 0.3337], ["Ga", "4h", 0, 0.2603, 0.5], ["Ga", "8l", 0, 0.245, 0.1629]], "relaxed_in": "r²SCAN", "before_relaxation": {"source": "a guess, made by putting other elements into another crystal's structure, and relaxing or resizing it with learned potentials", "space_group": "Immm", "cell": {"a": 4.268, "b": 6.072, "c": 12.782}, "sites": [["Pt", "2a", 0, 0, 0], ["Au", "4i", 0, 0, 0.3329], ["Ga", "4h", 0, 0.2595, 0.5], ["Ga", "8l", 0, 0.2464, 0.1624]]}}, "notes_on_the_results": {"notes": ["The relaxed crystal is itself among the listed phases, one built by analogy with a form of PtAu₂Al₆.", "No lower state came from starting with parallel spins."]}, "run_times": {"relaxation_and_ground_state": ["The learned potential PET-MAD, first guess at the structure, which DFT may not use (9 atoms): 12 s on 4 vCPUs (AMD EPYC).", "Our DFT code, r²SCAN single point, 5 runs (9 atoms): from 10 s (192 k-points, light settings) to 22 s (540 k-points) on 4 vCPUs (AMD EPYC), summing to 78 s.", "Our DFT code, r²SCAN relaxation, 2 runs (9 atoms, 6 steps): 15 s (240 k-points) and 19 s (540 k-points) on 16 vCPUs (AMD EPYC).", "Our DFT code, r²SCAN single point with band energies (9 atoms, 243 k-points, bands at 210 k-points): 14 s on 16 vCPUs (AMD EPYC).", "Our DFT code, r²SCAN single point with density of states (9 atoms, 135 k-points, 1,080-point k-mesh for the density of states): 9 s on 16 vCPUs (AMD EPYC).", "Our DFT code, r²SCAN+SOC single point with density of states (9 atoms, 135 k-points, 1,080-point k-mesh for the density of states): 30 s on 16 vCPUs (AMD EPYC).", "Together these used 29 vCPU-minutes."]}}